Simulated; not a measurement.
{"formula": "Eu6PoO12", "space_group": "R-3", "property": "Mössbauer parameters", "of": {"nucleus": "151Eu"}, "method": {"name": "r²SCAN", "program": "dft", "known_error": "In our tests its isomer shifts missed 26 measured ones by 1.3 mm/s on average, of a range of 14."}, "notes": ["The parameters are for atoms at rest. Velocities are for the γ ray of 21.54 keV. The coupling is eQVzz, for the ground level's tabulated quadrupole moment Q of +903 mb (Stone, IAEA, INDC(NDS)-0833, 2021).", "The isomer shift is against EuF₃, from the density at the nucleus by a straight line that is fitted to the measured shifts of 26 sites. It spreads the shifts of Eu(II) about half as widely again as they are measured. For Eu(III) it has held only in oxides and a fluoride. Beside Cl and Br, r²SCAN left that ion partly divalent, and its shift 4 mm/s too low. We haven't compared this nucleus's calculated couplings with measured ones.", "Spin–orbit coupling is left out, which can move the gradients at and beside Eu and Po. In our tests it moved some heavy elements' by next to nothing, and Bi's in Bi₂Se₃ by over half.", "The gradients are those of the magnetic state, whose order, uneven filling of the orbitals or slight distortion can give a site a gradient or an asymmetry that the structure's symmetry forbids.", "The line was fitted to shifts from −13.6 to +0.8 mm/s, so one outside that range may be further off.", "The remaining notes are on the crystal's structure and ground state.", "Nearly all the compounds of Po from which the hull is built are copies of like elements' compounds, so a missing competing phase is likelier than usual.", "r²SCAN puts Eu's filled 4f levels too high, which narrows the gap of a compound of divalent Eu or closes it, and its volume can be 5% too small. It also binds trivalent Eu too weakly, by about 0.6 eV for each Eu atom beyond its usual error, in our test against measurement.", "Beside the open 4f shell of trivalent Ce, Eu or Yb, the gap in r²SCAN usually opens at the 4f levels, and was 4 to 8 times too narrow in our tests on five oxides.", "r²SCAN can choose the wrong magnetic order, or give one to a crystal that really has none."], "caution": "The crystal's structure or ground state is in some doubt; see the notes after the results.", "structure": {"cell": {"a": 10.035, "c": 9.635}, "sites": [["Eu", "18f", 0.0438, 0.2544, 0.6477], ["Po", "3a", 0, 0, 0], ["O", "18f", 0.0315, 0.2246, 0.4009], ["O", "18f", 0.0453, 0.1937, 0.8893]], "relaxed_in": "r²SCAN", "starting_structure": "a guess, made by putting other elements into another crystal's structure, with its cell estimated from like compounds, by learned potentials and a fit to DFT's volumes"}, "values": {"sites": {"Eu": {"isomer_shift_mm_per_s": 1.2, "quadrupole_coupling_mm_per_s": null}}}, "ground_state": {"method": "r²SCAN", "program": "dft", "energy_above_hull_meV_per_atom": 0, "magnetic_order": "ferromagnetic"}, "notes_on_the_results": {"notes": ["At Eu the calculation gives a quadrupole coupling eQVzz of −11.73 mm/s, from Vzz = −9.33 at 34° to its shortest bond (to O) and η = 0.70, with Vzz in 10²¹ V/m².", "No quadrupole coupling is given as a value, since the f shell isn't half full, and this calculation can't be relied on for which of its orbitals are filled.", "No hyperfine field is given, since in our tests at Eu and Gd its contact part was 3 to 8 times the whole measured field.", "The remaining notes are on the crystal's structure and ground state.", "Its Eu has a moment of about 6 μB, which marks it as trivalent, or nearly so. The real trivalent ion has no moment in its ground state, since its orbital moment, which is left out here, cancels its spin. r²SCAN also puts its one empty majority-spin 4f level at or just above the Fermi level, which closes any real gap or makes it far too narrow."]}, "run_times": {"this_property": ["r²SCAN single point with electric field gradients (19 atoms, 192 k-points, spin-polarised): 59 s on 16 vCPUs (Intel Xeon)."]}}